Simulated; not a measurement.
{"material": "amorphous Si₀.₇P₀.₃O₂.₁₅ on GaN", "family": "amorphous insulators on GaN and silicon carbide", "design": {"channel": "GaN", "host": "Si", "guest": "P", "share": 0.3, "nitrogen": 0}, "what": "band alignment of amorphous Si₀.₇P₀.₃O₂.₁₅ on GaN(0001)", "method": "The line-up is the mean of 10 stacks in r²SCAN, and the insulator's edges are the median of 6 vibrating cells in dielectric-dependent PBE0. All were quenched with the learned potential PET-MAD. The channel's edges are HSE06's, with spin–orbit coupling. The code is our DFT code, but for the channel's lattice and spin–orbit shift and the permittivity, which are VASP's. The interfaces are abrupt, with no interlayer. A stack has a gap if r²SCAN gives it over 0.3 eV at its one k-point. The others are averaged in, and the barriers are unsound if they are the majority. The optical permittivity is from r²SCAN in VASP.", "check_against_measurements": {"summary": "Barriers for holes were compared with 18 photoemission values from three groups, mostly of simple oxides on GaN. A change of insulator within one group's values was 0.63 eV off, against 1.03 eV for predicting no change, but among the metal oxides alone it was hardly better than predicting no change. Barriers for electrons failed the same check (1.6 eV off, no better than no change), and oxynitrides, the interface's own dipole and the other properties are unchecked.", "properties": {"barrier for holes": {"bar": "missed, with an error in a change of 0.63 eV, where 0.5 was allowed and predicting no change gives 1.03", "least_change_taken_as_resolved": "0.65 eV"}}, "failed": {"barrier for electrons": "an error in a change of 1.63 eV, against a bar of 0.50 and 1.60 for predicting no change"}}, "known_limit": "Against 12 measured cases on GaN and SiC, ten of this method's conduction edges were within about 0.8 eV, as often high as low. MgO's was about 3 eV too low, and that of an oxide of Al and Ti 1.5 eV too high. So a change in the barrier for electrons between insulators was no better than predicting none.", "caveats": ["By our own rule, a cell is partly crystallised if its cations' strongest Bragg peak is over half a perfect crystal's. Glassy ones have 0.15 to 0.4 of it, and some lie between.", "The hybrid's gaps of these glasses can miss those of real films by about 2 eV either way. Silica's is 9.9 eV against a measured 8.9 (Afanas'ev and Stesmans, 2000), and MgO's barriers on GaN are 2.3 eV for holes and 0.1 for electrons, against a measured 1.2 and 2.8 (Supardan and colleagues, 2019)."], "against_photoemission": "This very pair wasn't compared. In the check's SiO₂ on GaN, the barrier for holes is within 0.1 eV of the median of 2 series of measurements (whose values span 1.2 eV). This design may miss by another amount.", "percent_of_stacks_with_a_gap": 70.0, "channel_gap_ev": 3.154, "values": {"electron_barrier_ev": 4.385, "hole_barrier_ev": 1.831, "insulator_gap_ev": 9.37, "density_g_cm3": 2.165, "optical_permittivity": 2.098}, "standard_errors_of_sampling": {"electron_barrier_ev": 0.253, "hole_barrier_ev": 0.239, "insulator_gap_ev": 0.153, "density_g_cm3": 0.057, "optical_permittivity": 0.038}, "partly_crystallised_but_counted_with_the_rest": {"stacks": "0 of 10", "cells_of_the_glass": "0 of 6"}, "definitions": "The barrier for holes is the channel's valence edge less the insulator's, and that for electrons is the insulator's conduction edge less the channel's. By our own rule, the glass's valence edge passes over one filled level for every 20 anions, which in oxides usually puts it 0.2 to 0.7 eV under the highest, and with nitrogen can put it further. Its conduction edge passes over up to as many empty levels that are spread over fewer than ten atoms.", "run_times": ["r²SCAN and HSE06 on the channel's crystal in our DFT code (4 atoms): 11 s on 16 vCPUs (Intel Xeon).", "melt, quench and vibrations of the glass with PET-MAD, 6 runs (107 atoms): 1,689 to 2,292 s each on 4 vCPUs (AMD EPYC).", "r²SCAN relaxation of the glass in our DFT code, 6 runs (107 atoms): 137 to 376 s each on 16 vCPUs (AMD EPYC).", "levels of the glass in our DFT code, once with HSE06 and twice with dielectric-dependent PBE0, 6 runs (107 atoms): 205 to 397 s each on 16 vCPUs (AMD EPYC, Intel Xeon).", "melt and quench of the insulator on the channel with PET-MAD, 10 runs (303 atoms): 661 to 2,036 s each on 16 vCPUs (AMD EPYC, Intel Xeon).", "r²SCAN relaxation of the stack in our DFT code, 10 runs (393 atoms): 378 to 1,848 s each on 16 vCPUs (AMD EPYC, Intel Xeon)."]}